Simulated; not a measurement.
{"material": "amorphous SiO₂/largely crystalline HfO₂ with an oxide layer of 75% Dy and 25% Gd", "family": "dipole layers between amorphous silica and largely crystalline hafnia", "design": {"dopant": "Gd", "codopant": "Dy", "share": 75}, "added_cations_1e14_per_cm2": {"Dy": 5.44, "Gd": 1.81}, "method": "Learned potentials made this structure. NEP89 quenched the two films, and PET-MAD relaxed them, and then, with every mass set to 25 u, melted the middle of the stack at 5000 K, held it at 3200 K for 4.5 ps, cooled it to 1400 K in 9 ps and then to 100 K, and relaxed it. r²SCAN in VASP at 420 eV (PAW, Γ point, dipole correction) then relaxed it for up to 12 steps, towards 0.12 eV/Å. Atoms tagged 0 stayed where the potentials put them, and those tagged 2 moved as one body. A threshold shift is the vacuum step of a blank, which is the same stack with a layer of HfO₂, less this stack's. The learned potential is poor for open 4f shells, so it melted Y in place of Dy, and only the DFT relaxation tells the two apart. There Dy is trivalent, with its 4f electrons held in the core, so their levels are left out of the gap. The learned potential is poor for open 4f shells, so it melted Y in place of Gd, and only the DFT relaxation tells the two apart. There Gd is trivalent, with its 4f electrons held in the core, so their levels are left out of the gap. Our DFT code has no PAW file of Eu, Gd or Yb with 4f in the core, so VASP calculated these cells. The undoped ones are our DFT code's.", "check_against_measurements": "This method missed its check: for six elements, differences between mean shifts were 0.32 V off, where 0.25 was allowed and predicting no change gives 0.44. That supports a large change's direction, and not its size. The other quantities are unchecked. Measured with Dy alone, in other stacks: about −0.25 V from a 1 nm cap, of which an unknown share reached the interface (Van Elshocht et al., Journal of Vacuum Science and Technology B 27, 209, 2009). Measured with Gd alone, in other stacks: about −0.35 V from a cap of unknown dose, though +0.11 V without the gate's silicon overlayer (Caraveo-Frescas et al., Applied Physics Letters, 2012).", "limits": "There is no silicon channel, gate metal or fixed charge, and the layer was put at the interface by hand. The potentials have no explicit long-range electrostatics. PET-MAD's energies favour large dipoles more than r²SCAN's do, so it probably exaggerates differences between layers. The slab's free faces can set its gap. The melt's height is fixed by an assumed volume for each oxide, which the added thickness mostly repeats.", "note": "This is one small glass. Its step scatters from glass to glass by 0.6 to 1.2 V, depending on the layer, so only the mean of many is a prediction. A state's shares are of its weight inside VASP's PAW spheres, and another division would give other shares.", "caution": "Some of these results are doubtful; see the notes after them.", "zero_of_the_shifts": "The blank only adds HfO₂ to HfO₂, which should shift nothing, yet its vacuum step lies 0.26 ± 0.05 V from that of the stack with no layer, for an unknown cause. So the zero of these shifts is unsure by about that much, and those from the blank were mostly more negative than the measured ones.", "threshold_shift_of_all_cells_V": {"mean": -0.451, "standard_error": 0.075, "cells": 128, "mean_from_the_stack_with_no_layer": -0.186}, "r2SCAN": {"vacuum_step_hafnia_less_silica_eV": -0.165, "slab_gap_eV": 4.142, "highest_filled_state_shares": {"O": 0.91, "Si": 0.0, "Hf": 0.07, "Dy": 0.02, "Gd": 0.0}, "lowest_empty_state_shares": {"O": 0.18, "Si": 0.0, "Hf": 0.61, "Dy": 0.2, "Gd": 0.01}, "threshold_shift_V": -1.42, "largest_force_left_eV_per_angstrom": 0.091, "dopants": {"Dy": {"effective_coordination_number": 5.54, "oxygen_bond_angstrom": 2.301, "share_of_its_oxygens_on_Si": 0.43, "share_of_its_oxygens_on_Hf": 0.67}, "Gd": {"effective_coordination_number": 5.91, "oxygen_bond_angstrom": 2.298, "share_of_its_oxygens_on_Si": 0.55, "share_of_its_oxygens_on_Hf": 0.45}}, "Si_O_Si_bridges": 40, "oxygens_on_one_Si": 16, "O_O_bonds": 0}, "structure_from_the_learned_potentials": {"cell_angstrom": [10.5, 10.5, 29.0], "elements": "O O Si O O O O Si O O O Si O O O Si O Si Si O O O O O O O Si O Si Si O O O Si O O Si O Si O Si O O O O Si O O Si O Si O O O O Si O O Si O O Si Si O O Si Si O Si Si O O O Hf O Hf O Hf Hf Hf Hf Hf O O O O O Hf O O O O O O O Hf O Hf O Hf O Hf O O Hf O Hf O Hf O O O Hf O O O O Hf O O O O O Hf O Hf Hf O O O Hf O Hf O O O O Hf O Hf O O O O Dy O Gd Dy Dy O Dy Dy Gd Dy O O O O O O O O O O", "tags": "01110110011110011111010011011001010100000110011000001100011110110000110111122212122222121112121122212221112212111122212212121121121111112222212111111111111111111111", "positions_angstrom": [[8.967, 6.445, 8.171], [9.347, 7.31, 12.113], [1.768, 6.282, 15.052], [5.03, 6.816, 9.699], [9.405, 0.626, 8.057], [8.384, 5.005, 12.912], [9.241, 5.128, 10.347], [9.169, 3.607, 6.302], [5.308, 5.463, 5.344], [6.474, 5.174, 11.117], [3.021, 5.218, 14.852], [1.636, 9.147, 13.91], [8.573, 0.691, 13.036], [7.286, 8.563, 7.935], [1.901, 3.538, 7.584], [0.944, 3.531, 11.803], [8.672, 0.616, 10.562], [2.046, 4.346, 8.985], [9.766, 0.006, 9.498], [2.786, 9.444, 9.672], [4.008, 9.13, 7.424], [3.618, 4.736, 9.155], [6.119, 5.39, 7.776], [0.86, 5.498, 8.845], [5.718, 10.152, 11.186], [0.342, 9.787, 14.628], [3.455, 10.267, 8.42], [6.909, 6.581, 18.954], [2.069, 10.229, 10.908], [6.698, 5.622, 6.225], [3.082, 10.198, 5.262], [0.695, 0.281, 10.203], [2.336, 0.606, 7.596], [8.798, 1.724, 11.807], [7.866, 4.524, 5.877], [1.97, 3.046, 12.954], [9.377, 0.523, 6.431], [7.292, 7.122, 5.869], [1.704, 3.716, 5.982], [3.676, 7.601, 5.129], [1.979, 0.696, 6.001], [1.71, 9.418, 12.261], [5.966, 3.622, 17.822], [3.804, 6.419, 7.308], [4.608, 0.813, 8.942], [7.019, 4.269, 12.359], [5.152, 2.401, 10.988], [8.884, 2.026, 5.978], [8.414, 7.812, 8.846], [9.402, 3.874, 7.888], [4.685, 5.792, 8.5], [0.396, 0.261, 5.853], [1.669, 3.513, 10.333], [1.995, 7.082, 16.412], [2.661, 4.949, 5.419], [9.754, 5.168, 8.792], [0.123, 4.007, 5.62], [0.441, 5.027, 12.211], [7.938, 6.502, 17.654], [5.972, 7.619, 12.142], [7.526, 7.484, 10.184], [7.172, 8.71, 6.301], [9.497, 5.736, 11.893], [3.268, 0.767, 11.339], [8.358, 9.813, 5.932], [4.127, 9.036, 5.808], [3.829, 6.07, 5.726], [2.122, 2.226, 5.425], [6.183, 6.742, 10.822], [4.861, 0.893, 10.587], [5.762, 9.239, 5.635], [9.509, 8.886, 9.402], [7.556, 1.209, 18.893], [3.594, 0.635, 16.3], [3.857, 2.546, 15.36], [3.896, 9.383, 22.337], [0.394, 5.502, 23.817], [2.143, 1.547, 23.44], [7.01, 1.062, 14.362], [7.392, 4.139, 22.347], [5.554, 5.015, 19.324], [2.144, 6.799, 23.445], [9.134, 5.55, 21.865], [7.396, 7.947, 23.871], [9.132, 0.299, 21.853], [0.394, 7.945, 23.867], [4.823, 7.952, 15.332], [0.394, 4.136, 22.342], [5.274, 0.973, 13.473], [2.082, 7.26, 19.071], [7.098, 2.782, 15.556], [5.647, 8.269, 22.056], [1.645, 1.457, 16.483], [2.143, 5.548, 21.861], [4.48, 6.68, 19.872], [9.116, 0.156, 19.663], [7.391, 2.694, 23.869], [7.393, 9.385, 22.337], [9.14, 3.023, 22.053], [9.175, 3.885, 19.45], [9.143, 8.269, 22.053], [0.393, 9.384, 22.338], [7.388, 0.252, 23.811], [0.453, 4.529, 20.196], [6.537, 1.748, 17.348], [0.304, 9.479, 20.19], [9.14, 1.549, 23.439], [5.642, 3.023, 22.055], [3.809, 7.576, 16.992], [5.645, 5.551, 21.863], [2.969, 9.935, 14.523], [9.082, 5.423, 18.05], [2.113, 9.267, 19.324], [10.122, 2.456, 15.046], [3.895, 0.249, 23.81], [2.145, 3.02, 22.05], [0.394, 2.692, 23.862], [10.135, 0.653, 15.899], [5.641, 0.3, 21.851], [3.894, 7.944, 23.867], [7.444, 9.329, 20.218], [2.144, 8.27, 22.053], [8.38, 7.982, 17.28], [5.645, 6.798, 23.449], [5.446, 8.656, 17.863], [2.255, 5.322, 19.565], [5.642, 1.545, 23.44], [1.912, 3.907, 18.116], [3.895, 4.005, 20.151], [0.386, 0.252, 23.81], [5.759, 8.207, 19.723], [10.268, 0.286, 17.899], [0.972, 2.124, 18.396], [8.14, 0.344, 16.013], [4.459, 5.707, 17.516], [10.054, 1.988, 19.879], [7.391, 5.502, 23.827], [9.143, 6.8, 23.449], [3.891, 2.692, 23.869], [3.894, 4.136, 22.344], [2.141, 0.297, 21.857], [7.31, 4.114, 20.169], [3.894, 5.502, 23.819], [4.002, 9.501, 20.189], [6.806, 8.832, 16.104], [2.291, 0.954, 19.28], [4.172, 2.695, 12.852], [9.04, 4.262, 15.898], [5.254, 4.514, 15.809], [7.582, 2.778, 11.945], [4.848, 9.26, 13.267], [4.214, 1.396, 20.076], [1.744, 3.362, 15.204], [7.914, 8.994, 12.015], [6.934, 9.409, 13.942], [9.626, 3.034, 17.628], [0.462, 5.273, 15.192], [4.644, 1.288, 18.009], [5.839, 4.12, 13.458], [1.712, 7.512, 13.934], [10.196, 2.489, 11.713], [7.245, 5.796, 16.303], [5.656, 0.358, 15.946], [2.888, 9.498, 17.438]]}, "structure_after_r2SCAN": {"cell_angstrom": [10.5, 10.5, 29.0], "elements": "O O Si O O O O Si O O O Si O O O Si O Si Si O O O O O O O Si O Si Si O O O Si O O Si O Si O Si O O O O Si O O Si O Si O O O O Si O O Si O O Si Si O O Si Si O Si Si O O O Hf O Hf O Hf Hf Hf Hf Hf O O O O O Hf O O O O O O O Hf O Hf O Hf O Hf O O Hf O Hf O Hf O O O Hf O O O O Hf O O O O O Hf O Hf Hf O O O Hf O Hf O O O O Hf O Hf O O O O Dy O Gd Dy Dy O Dy Dy Gd Dy O O O O O O O O O O", "tags": "01110110011110011111010011011001010100000110011000001100011110110000110111122212122222121112121122212221112212111122212212121121121111112222212111111111111111111111", "positions_angstrom": [[8.967, 6.445, 8.171], [9.346, 7.294, 12.092], [1.816, 6.276, 14.879], [5.037, 6.796, 9.707], [9.405, 0.626, 8.057], [8.418, 4.968, 12.892], [9.237, 5.109, 10.337], [9.169, 3.607, 6.302], [5.308, 5.463, 5.344], [6.529, 5.126, 11.066], [3.079, 5.22, 14.689], [1.658, 9.115, 13.816], [8.66, 0.626, 13.014], [7.286, 8.563, 7.935], [1.901, 3.538, 7.584], [0.957, 3.52, 11.799], [8.684, 0.619, 10.548], [2.046, 4.343, 8.988], [9.776, 0.011, 9.49], [2.78, 9.427, 9.647], [4.008, 9.13, 7.424], [3.619, 4.733, 9.139], [6.119, 5.39, 7.776], [0.86, 5.498, 8.845], [5.772, 10.117, 11.13], [0.359, 9.727, 14.534], [3.455, 10.267, 8.42], [6.985, 6.505, 18.784], [2.082, 10.246, 10.868], [6.698, 5.622, 6.225], [3.082, 10.198, 5.262], [0.716, 0.309, 10.148], [2.336, 0.606, 7.596], [8.837, 1.696, 11.814], [7.866, 4.524, 5.877], [1.956, 3.01, 12.943], [9.377, 0.523, 6.431], [7.292, 7.122, 5.869], [1.704, 3.716, 5.982], [3.676, 7.601, 5.129], [1.979, 0.696, 6.001], [1.678, 9.441, 12.188], [6.067, 3.578, 17.663], [3.804, 6.419, 7.308], [4.608, 0.813, 8.942], [7.043, 4.243, 12.341], [5.216, 2.385, 10.959], [8.884, 2.026, 5.978], [8.414, 7.812, 8.846], [9.402, 3.874, 7.888], [4.685, 5.792, 8.5], [0.396, 0.261, 5.853], [1.688, 3.501, 10.327], [2.067, 7.113, 16.214], [2.661, 4.949, 5.419], [9.754, 5.168, 8.792], [0.123, 4.007, 5.62], [0.472, 5.032, 12.167], [8.033, 6.451, 17.5], [6.012, 7.564, 12.13], [7.533, 7.456, 10.163], [7.172, 8.71, 6.301], [9.52, 5.725, 11.877], [3.302, 0.758, 11.295], [8.358, 9.813, 5.932], [4.127, 9.036, 5.808], [3.829, 6.07, 5.726], [2.122, 2.226, 5.425], [6.211, 6.696, 10.809], [4.911, 0.877, 10.573], [5.762, 9.239, 5.635], [9.508, 8.89, 9.398], [7.661, 1.176, 18.708], [3.65, 0.584, 16.182], [3.94, 2.508, 15.289], [4.006, 9.271, 22.081], [0.505, 5.39, 23.561], [2.254, 1.435, 23.184], [7.02, 1.014, 14.248], [7.502, 4.027, 22.091], [5.667, 4.938, 19.174], [2.255, 6.687, 23.189], [9.245, 5.437, 21.609], [7.507, 7.835, 23.616], [9.242, 0.187, 21.598], [0.504, 7.833, 23.612], [4.894, 7.885, 15.194], [0.504, 4.024, 22.086], [5.271, 0.918, 13.388], [2.212, 7.178, 18.846], [7.136, 2.739, 15.398], [5.757, 8.157, 21.8], [1.698, 1.353, 16.341], [2.253, 5.436, 21.606], [4.57, 6.595, 19.689], [9.196, 0.061, 19.444], [7.502, 2.582, 23.614], [7.504, 9.273, 22.081], [9.251, 2.911, 21.797], [9.278, 3.791, 19.251], [9.254, 8.157, 21.797], [0.503, 9.272, 22.082], [7.499, 0.14, 23.555], [0.619, 4.358, 19.916], [6.608, 1.697, 17.192], [0.387, 9.385, 19.96], [9.25, 1.436, 23.183], [5.753, 2.91, 21.8], [3.876, 7.509, 16.853], [5.756, 5.439, 21.607], [3.002, 9.88, 14.425], [9.143, 5.332, 17.882], [2.202, 9.176, 19.135], [10.178, 2.434, 14.89], [4.006, 0.137, 23.554], [2.256, 2.908, 21.794], [0.505, 2.58, 23.606], [10.167, 0.641, 15.734], [5.752, 0.188, 21.596], [4.005, 7.832, 23.611], [7.537, 9.237, 19.978], [2.255, 8.157, 21.797], [8.488, 7.937, 17.151], [5.756, 6.686, 23.194], [5.516, 8.566, 17.685], [2.403, 5.223, 19.274], [5.752, 1.433, 23.184], [2.037, 3.812, 17.795], [3.989, 3.9, 19.916], [0.496, 0.14, 23.554], [5.841, 8.117, 19.536], [10.333, 0.244, 17.712], [1.044, 2.034, 18.242], [8.171, 0.342, 15.904], [4.459, 5.623, 17.392], [10.126, 1.885, 19.675], [7.501, 5.39, 23.571], [9.253, 6.688, 23.193], [4.001, 2.58, 23.613], [4.004, 4.024, 22.088], [2.251, 0.185, 21.601], [7.416, 4.033, 19.962], [4.004, 5.39, 23.563], [4.098, 9.401, 19.965], [6.882, 8.767, 15.976], [2.375, 0.862, 19.08], [4.167, 2.699, 12.83], [9.09, 4.222, 15.709], [5.327, 4.482, 15.693], [7.59, 2.71, 12.043], [4.87, 9.19, 13.215], [4.274, 1.318, 19.908], [1.808, 3.393, 15.277], [7.926, 8.978, 11.958], [6.96, 9.392, 13.84], [9.778, 2.993, 17.424], [0.495, 5.295, 15.066], [4.726, 1.239, 17.861], [5.838, 4.161, 13.404], [1.75, 7.484, 13.748], [10.194, 2.507, 11.655], [7.305, 5.786, 16.15], [5.709, 0.295, 15.812], [2.998, 9.43, 17.286]]}, "notes_on_the_results": {"known_limit": "Where our DFT code holds a lanthanide's 4f shell in the core, it uses pslibrary's PAW files with an added f projector. That projector was set by agreement with VASP, so a repeat in VASP isn't wholly independent. "}, "run_times": ["melt and quench of 2 cells with the learned potential PET-MAD, 64 runs (164 atoms): 3,601 to 6,739 s each on 4 vCPUs (AMD EPYC).", "r²SCAN relaxation in VASP, 128 runs (164 atoms): 1,107 to 6,938 s each on 16 vCPUs (AMD EPYC, Intel Xeon).", "HSE06 single point in VASP, 4 runs (164 atoms): 1,391 to 2,169 s each on 16 vCPUs (AMD EPYC, Intel Xeon)."]}